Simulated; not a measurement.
{"formula": "NiAl2TeO6", "space_group": "C2/c", "property": "magnetic ordering temperature, exchange couplings and magnons", "method": {"name": "r²SCAN+U (U = 2.4 eV on Ni) fit to collinear orders' energies, with a classical Monte Carlo", "program": "The DFT code and UppASD 6.0.2", "known_error": "On oxides and fluorides with a U it was mostly too low, and came within a quarter of the measured ordering temperature for 7 of 9 in our first test but only 1 of 11 in a second, where it gave 0.1 to 2 times the measured one, and it was far too high for a ferromagnetic iodide."}, "notes": ["These values belong to the calculated collinear order, which may well not be the real one, and another order would have others.", "The couplings are from the energies of collinear orders, with the relaxed crystal held. 14 runs were made, in cells of up to 40 atoms. The k-meshes have 24 to 48 points.", "The Curie–Weiss temperature is much rougher than an ordering temperature, and can have the wrong sign where couplings compete.", "A coupling's neighbours are the number of such pairs that an atom of its first site has, on average.", "With the same couplings, quantum spins S would have mean-field and Curie–Weiss temperatures (S + 1)/S times as large as these classical ones.", "With a U the couplings and magnons may still be too strong. Classical spins order too low, which can hide that in the temperature.", "The values leave out spin–orbit coupling.", "The remaining notes are on the crystal's structure and ground state.", "In our tests on oxides of divalent Mn or Ni, the gap in r²SCAN with a U was mostly too narrow, by up to 1.8 eV.", "r²SCAN+U can choose the wrong magnetic order, or give one to a crystal that really has none."], "caution": "Some of these results are doubtful; see the notes after them.", "structure": {"cell": {"a": 10.09, "b": 8.578, "c": 5.442, "beta": 104.08}, "sites": [["Ni", "4e", 0, 0.0906, 0.25], ["Al", "8f", 0.2089, 0.4047, 0.2636], ["Te", "4e", 0, 0.7178, 0.25], ["O", "8f", 0.105, 0.1083, 0.6447], ["O", "8f", 0.1196, 0.2391, 0.1136], ["O", "8f", 0.1641, 0.4447, 0.5443]], "relaxed_in": "r²SCAN+U (U = 2.4 eV on Ni)", "starting_structure": "a calculated one from the Alexandria database"}, "values": {"neel_temperature_K": null, "mean_field_temperature_K": null, "curie_weiss_temperature_K": 1.1, "model_keeps_the_order": null, "magnon_bandwidth_meV": null, "mean_spins_with_what_they_induce_μB": {"Ni": 2.0}, "chief_couplings": [{"pair": "Ni–Ni", "distance_Å": 3.13, "neighbours": 2, "spins": "parallel", "J_meV": 0.73}, {"pair": "Ni–Ni", "distance_Å": 5.44, "neighbours": 2, "spins": "parallel", "J_meV": -0.36}, {"pair": "Ni–Ni", "distance_Å": 5.8, "neighbours": 2, "spins": "opposed", "J_meV": -0.13}, {"pair": "Ni–Ni", "distance_Å": 6.86, "neighbours": 2, "spins": "opposed", "J_meV": -0.09}]}, "ground_state": {"method": "r²SCAN+U", "program": "dft", "energy_above_hull_meV_per_atom": 70, "magnetic_order": "antiferromagnetic", "kind_of_order_is_decided_in_this_method": false}, "notes_on_the_results": {"notes": ["They are fitted to E = −Σ J e·e over pairs of unit vectors, so a positive J favours parallel spins. There are 5 couplings, out to 6.9 Å, which take in those of longer bonds. Of the couplings, 1 is too small to tell from none, and taken as none. The fit misses the energies by 0.07 meV per spin, where those energies span 1.9 meV per spin. So large a misfit could hide weak couplings that matter, so the results are rough.", "All of one atom's couplings add up to: Ni +1.18 meV. In such a sum each counts as positive where it favours this order. In the model, parallel spins lie 0.45 meV per spin above this order, with the structure held.", "Cooled in UppASD, the model ends in a spiral or canted state, 0.09 meV per spin below this order. That gain is 12.8% of the cooled state's energy. In that state the Ni–Ni pairs at 3.13 Å that are parallel in this order have a mean cosine of +0.65, and the Ni–Ni pairs at 5.44 Å that are parallel in this order have a mean cosine of −0.14. The gain is under twice what the fit misses its own energies by, so it doesn't show which state is really lower.", "In a classical Monte Carlo (UppASD) the cooled state orders at 2.0 K, against 5.2 K in mean field. Since that state isn't the collinear order that was calculated, neither of its temperatures is given as a value.", "The remaining notes are on the crystal's structure and ground state.", "The magnetic order is undecided, since the lowest states are too close to rank with confidence."]}, "run_times": {"this_property": ["r²SCAN+U single point, 12 runs (40 atoms, spin-polarised): from 9 s to 36 s (both of those: 24 k-points) on 16 vCPUs, summing to 3.3 min.", "r²SCAN+U single point, 2 runs (20 atoms, 48 k-points, spin-polarised): 23 to 33 s each on 4 vCPUs (Intel Xeon).", "UppASD, classical Heisenberg Monte Carlo temperature scan with the model's ground state (4 spins and 16 couplings per cell, supercells of some thousands of spins): 81 s on 16 vCPUs (AMD EPYC).", "Together these used 78 vCPU-minutes."]}}